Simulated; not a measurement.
{"formula": "ZnSn2Bi", "space_group": "R3m", "property": "plasma frequency and Fermi velocity", "method": {"name": "r²SCAN+rVV10", "program": "The DFT code and BoltzTraP2 26.3.1", "known_error": "In our tests on 28 metals, its plasma frequencies missed the measured ones by 13% in the median and were mostly too high, most of all in the magnets Fe and FeSn, at 1.7 and 2.6 times the measured."}, "notes": ["BoltzTraP2 interpolated the bands from 1513 irreducible k-points. The sums over the Fermi surface are at 300 K, without spin–orbit coupling. The plasma frequency is Drude's, unscreened. All electrons are taken to have one mean free path λ, which isn't calculated. Correlations that make electrons heavier are left out."], "structure": {"cell": {"a": 4.349, "c": 19.518}, "sites": [["Zn", "3a", 0, 0, 0], ["Sn", "3a", 0, 0, 0.3953], ["Sn", "3a", 0, 0, 0.5984], ["Bi", "3a", 0, 0, 0.8332]], "relaxed_in": "r²SCAN+rVV10", "starting_structure": "a calculated one from the Alexandria database"}, "values": {"plasma_frequency_eV": 6.68, "rms_fermi_velocity_1e5_m_per_s": 10.5, "resistivity_times_mean_free_path_1e-16_ohm_m2": 12.4, "lowest_plasma_frequency_eV": 5.97, "highest_plasma_frequency_eV": 7.92, "resistivity_times_mean_free_path_along_best_axis_1e-16_ohm_m2": 8.9, "resistivity_times_mean_free_path_along_worst_axis_1e-16_ohm_m2": 15.5}, "ground_state": {"method": "r²SCAN+rVV10", "program": "dft", "energy_above_hull_meV_per_atom": 144, "magnetic_order": "none"}, "notes_on_the_results": {"notes": ["The plasma frequency is 5.97 eV in the ab plane and 7.92 along c, with a root mean square of 6.68. On their own k-mesh, these sums have 0.41 states per eV and atom at the Fermi level.", "The resistivity times λ is 15.5 × 10⁻¹⁶ Ω m² in the ab plane and 8.90 along c, with a harmonic mean of 12.4."]}, "run_times": {"this_property": ["r²SCAN+rVV10 single point with band energies, 2 runs (4 atoms, 500 k-points): 9 s (bands at 98 k-points) and 10 s (bands at 213 k-points) on 4 vCPUs (AMD EPYC).", "r²SCAN+rVV10 single point with band energies, 5 runs (4 atoms, 500 k-points): from 7 s to 12 s (both of those: bands at 320 k-points) on 16 vCPUs (AMD EPYC), summing to 53 s.", "BoltzTraP2, band interpolation and Boltzmann transport, 4 runs (4 atoms, 5 bands): from 10 s (512 irreducible k-points) to 17 s (1,513 irreducible k-points) on 4 vCPUs (AMD EPYC), summing to 51 s.", "Together these used 19 vCPU-minutes."]}}